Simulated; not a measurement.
{"formula": "U(PO4)F", "space_group": "Pnma", "property": "magnetic ground state among collinear orders", "method": {"name": "r²SCAN+U (U = 1 eV on uranium)", "program": "dft", "known_error": "On oxides and halides of Ce and uranium we have tested it on only two measured magnets, which are too few to give its error."}, "notes": ["The moments are spins alone, and a site's is that within a sphere whose radius is about 0.4 of its atom's shortest bond.", "The values with spin–orbit coupling rest on a further run, with no atom moved and the spins started along c. All the others leave it out. A small change in an actinide's spin doesn't show that the coupling matters little.", "The moments on uranium are the spins alone, without the orbital moment, which opposes the spin and is usually as large or larger. The real moments on uranium, and their order, may be quite different, or they may vanish.", "In our tests on UO₂, CeO₂ and CeF₃, the gap in r²SCAN+U was about 1 to 3 eV too narrow (against the measured gaps in Chen and Kaltsoyannis, J. Phys. Chem. C 126, 11426, 2022; Lukens et al., Chemical Science, 2023; and Itoh et al., Journal of Luminescence, 2009).", "With spin–orbit coupling a gap in r²SCAN+U is usually too narrow, so it needn't be nearer the real one than the gap without."], "caution": "Some of these results are doubtful; see the notes after them.", "values": {"magnetic_order": "antiferromagnetic", "kind_of_order_is_decided_in_this_method": true, "net_moment_μB_per_formula_unit": 0.0, "site_moments_μB": {"U": [1.7, -1.7]}, "with_spin_orbit": {"sizes_of_spin_moments_μB": {"U": 1.59}}, "without_it_on_the_same_k_points": {"sizes_of_spin_moments_μB": {"U": 1.7}}, "list_of_orders": [{"order": "the ground state's order (spins opposed in all of the U–U pairs at 4.07 Å, none at 4.54 Å and none at 6.40 Å)", "energy_meV_per_magnetic_atom": -1.0}, {"order": "spins opposed in half of the U–U pairs at 4.07 Å, none at 4.54 Å and none at 6.40 Å", "energy_meV_per_magnetic_atom": -0.6}, {"order": "spins opposed in half of the U–U pairs at 4.07 Å, none at 4.54 Å and all at 6.40 Å", "energy_meV_per_magnetic_atom": -0.4}, {"order": "spins opposed in all of the U–U pairs at 4.07 Å, half at 4.54 Å and all at 6.40 Å", "energy_meV_per_magnetic_atom": -0.3}, {"order": "parallel spins", "energy_meV_per_magnetic_atom": 0}, {"order": "spins opposed in all of the U–U pairs at 4.07 Å, all at 4.54 Å and none at 6.40 Å", "energy_meV_per_magnetic_atom": 0.0}]}, "structure": {"cell": {"a": 8.675, "b": 6.993, "c": 6.399}, "sites": [["U", "4c", 0.0542, 0.25, 0.1454], ["P", "4c", 0.4023, 0.25, 0.8216], ["O", "4c", 0.0133, 0.25, 0.4954], ["O", "4c", 0.2353, 0.25, 0.893], ["O", "8d", 0.0655, 0.5773, 0.174], ["F", "4c", 0.2952, 0.25, 0.307]], "relaxed_in": "r²SCAN+U (U = 1 eV on uranium)", "starting_structure": "a calculated one from the Open Quantum Materials Database"}, "ground_state": {"method": "r²SCAN+U", "program": "dft", "energy_above_hull_meV_per_atom": 0}, "notes_on_the_results": {"notes": ["By their coarse meshes of k-points, the list's energies can be several meV off.", "Spins are opposed in all of the U–U pairs at 4.07 Å and in none at 4.54 Å. The spins form alternating (010) layers, 3.5 Å apart. The pairs that F bridges at over 140° are U–F–U at 4.54 Å (161°), all parallel.", "This is the lowest state found from 15 collinear starts. The list's distances and energies, per U, are from rougher runs with fewer k-points, on the structure relaxed from parallel spins. With the two compared states relaxed and with the full k-points, this state lies 1.1 meV per U below parallel spins. The list leaves out further states, from 0.0 up.", "An order of the f orbitals shifts atoms by up to 0.05 Å, which is averaged out in the structure that is given.", "The electrons with a U may settle in several states, and this is the lowest that a search found in this cell. The orbitals with a U have less symmetry than the starting structure, and the atoms were free to follow."]}}